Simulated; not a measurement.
{"formula": "Cr2USe6", "space_group": "C2/m", "property": "Bader charges", "method": {"name": "r²SCAN+rVV10, with Bader's analysis of the density", "program": "our DFT code", "known_error": "In our tests on over 100 crystals, our DFT code's and VASP's mean charges of an element differed by 0.01 e in the median, and by about 0.3 e at most, in perchlorates, where our DFT code's match a calculation with all the electrons."}, "notes": ["Sites are numbered by element in the order of the structure's list, and are given only where an element's atoms differ by 0.05 e or more.", "A Bader charge is not an oxidation state: in a salt it's usually smaller, and in an alloy it also counts how the atoms share the space.", "Our own script averages the atoms' charges, and gives any maximum of the density on a bond between two like atoms of a non-metal or metalloid to those atoms.", "Electrons between the atoms, as in an electride, count as an atom's unless the density has a maximum there.", "The values leave out spin–orbit coupling.", "The remaining notes are on the crystal's structure and ground state.", "A partly filled 5f shell has several states in r²SCAN, and a calculation can end in one that is up to 0.1 eV per atom above the lowest, with another gap and another ranking of the magnetic orders.", "The ground state's moments on uranium are the spins alone, without the orbital moments that spin–orbit coupling brings. The real moments on uranium, and their order, may be quite different, or they may vanish.", "r²SCAN puts the filled 5f levels of uranium too high and the empty ones too low, which can close a gap, and then makes its magnetic order unreliable.", "Without a U, r²SCAN+rVV10 can turn an insulating sulfide or selenide with moments into a metal, as r²SCAN did GaV₄S₈ in our tests, though most such metals had no gap in HSE06 either.", "r²SCAN+rVV10 can give a metal moments that are too large, or that the real one lacks, and can choose the wrong order."], "caution": "The crystal's structure or ground state is in some doubt; see the notes after the results.", "structure": {"cell": {"a": 13.747, "b": 3.801, "c": 8.516, "beta": 105.7}, "sites": [["Cr", "4i", 0.3316, 0, 0.6635], ["U", "2a", 0, 0, 0], ["Se", "4i", 0.1985, 0, 0.1489], ["Se", "4i", 0.1506, 0, 0.52], ["Se", "4i", 0.5251, 0, 0.7815]], "relaxed_in": "r²SCAN+rVV10", "starting_structure": "a calculated one from the Alexandria database"}, "values": {"mean_charges_e": {"Cr": 1.21, "U": 1.92, "Se": -0.72}, "charges_of_unlike_sites_e": {"Se1": -0.74, "Se2": -0.64, "Se3": -0.79}, "mean_basin_volumes_Å3": {"Cr": 10.8, "U": 18.8, "Se": 29.0}}, "ground_state": {"method": "r²SCAN+rVV10", "program": "our DFT code", "energy_above_hull_meV_per_atom": 96, "magnetic_order": "ferromagnetic", "kind_of_order_is_decided_in_this_method": false}, "notes_on_the_results": {"notes": ["The remaining notes are on the crystal's structure and ground state.", "The crystal's relaxation moved far from the starting structure.", "The magnetic order is undecided, since the lowest states are too close to rank with confidence."]}, "run_times": {"this_property": ["Our DFT code, r²SCAN+rVV10 single point with Bader charges (9 atoms, 480 k-points, spin-polarised): 98 s on 16 vCPUs (Intel Xeon)."]}}